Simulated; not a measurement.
{"material": "amorphous Ni₅₄Ti₂₇Hf₁₉", "nominal_atomic_percent": {"Hf": 19.0, "Ni": 54.0, "Ti": 27.0}, "how_its_cells_were_made": "The learned potential PET-MAD-S 1.6 cooled 6 melts of about 100 atoms (starting temperature 1900 to 2100 K) at 15 to 16 K/ps, with its pressure corrected to DFT's, to 45% of their starting temperature, and then to 300 K in a few ps. VASP, in r²SCAN at one k-point, without spin, then relaxed each glass's atoms and volume at 0 K. So fast a quench leaves more disorder than a real glass has, and the composition may really crystallise or unmix.", "cells": 6, "density": {"method": "The volume that VASP's r²SCAN gave after the learned potential's quench.", "known_error": "Against 31 measured amorphous metals it was 3% high on average, and its root-mean-square error in a change was 9%.", "g_per_cm3": 9.21}, "resistivity": {"method": "Calculated by the Kubo–Greenwood formula, in r²SCAN without spin, by our plane-wave PAW DFT code, at 500 eV on a shifted 3×3×3 mesh. The formula's delta function is broadened to a half-width of 0.1 eV at 1/e of its height. The cells' conductivities are averaged over the axes and then over the cells. The structure is VASP's relaxed one, with no thermal motion, so the temperature enters only by the Fermi function. Spin–orbit coupling, localisation beyond the cell, and a real sample's impurities, voids and surfaces are left out.", "known_error": "It narrowly missed our bar on 93 measured amorphous metals with under 40% of Mn, Fe and Co. It was about 10% low on average, and the root-mean-square error of the logarithm was 26% (32% among films), against 53% for one constant. By a split made afterwards, the 71 that are based on transition metals give 21% against 28%, with 83% of clearly different pairs in the right order, where our bar is 85%. All ten that measure over 300 µΩ cm came out at 0.4 to 0.7 of that. Only one of the 93 held nitrogen, and none was a boride or phosphide of an early transition metal.", "numerical_tests": "In tests on other cells, a 4×4×4 mesh moved seven resistivities by −2 to +7%. In PBEsol, 200 atoms moved three glasses' by about 1%, and raised a better conductor's by 19%. Our own sum on VASP's matrix elements agreed within 3% in three cells, in r²SCAN and PBEsol.", "cautions": ["Some of these results are doubtful; see the notes after them."], "at_300_k_microohm_cm": 198.0, "its_standard_error_over_the_cells": 4.0, "by_cell_microohm_cm": {"1": 212.0, "2": 197.0, "3": 191.0, "4": 187.0, "5": 193.0, "6": 211.0}, "at_other_broadenings_microohm_cm": {"0.05 eV": 199.0, "0.2 eV": 195.0, "0.4 eV": 186.0}, "notes_on_the_results": {"cautions": ["In cell 1, the program found no broadening at which the conductivity is level at 300 K.", "Among the checked alloys that were calculated at 100 to 200 µΩ cm, one constant did as well as this method (22%), so a small difference from another such alloy may not be real."]}}, "thermal_conductivity": {"method": "The electrons' part is from the same Kubo–Greenwood sums, in r²SCAN without spin, by our plane-wave PAW DFT code. The vibrations' part is by the harmonic theory of Allen and Feldman, in r²SCAN without spin, by our plane-wave PAW DFT code. That relaxed the atoms of cells 1 and 2 again, and found the force constants by perturbation theory, at 500 eV and Γ with the levels smeared by 0.2 eV. They were interpolated to 4×4×4 wavevectors, and the theory's delta function was given a standard deviation of 0.55 meV. The structure is frozen at every temperature. Anharmonicity and the long free paths of sound waves are left out.", "known_error": "It failed our check on 17 totals from laboratories, with a root-mean-square error of the logarithm of 44%, against 42% for a guess from one resistivity for all. Without one paper's three Fe–Sn films, whose values are indirect, those are 27 and 39%. By a split made afterwards, the seven non-magnetic ones, all bulk glasses of Zr or Pd, give 9 and 15%, but are too few to judge by. The electrons' part has the resistivity's error. In five non-magnetic glasses the vibrations' part was 0.4 to 0.8 of what the measured total leaves after the Wiedemann–Franz law. Only room temperature was compared.", "cautions": ["Some of these results are doubtful; see the notes after them."], "total_at_300_k_w_per_m_k": 4.3, "electrons_part_at_300_k_w_per_m_k": 3.7, "their_lorenz_number_v2_per_k2": 2.44e-08, "vibrations_part_at_300_k_w_per_m_k": 0.6, "total_by_temperature_w_per_m_k": {"100 K": 1.71, "150 K": 2.39, "200 K": 3.04, "250 K": 3.67, "300 K": 4.3, "400 K": 5.57, "500 K": 6.86, "600 K": 8.16}, "notes_on_the_results": {"cautions": ["In cells 1 and 2, some interpolated modes away from Γ are imaginary, and are left out."]}}, "thermopower": {"method": "The same Kubo–Greenwood sums, in r²SCAN without spin, by our plane-wave PAW DFT code.", "known_error": "It isn't converged in the mesh or the broadening, and halving or doubling that flipped its sign in about a third of 270 alloys. In three papers' nine glasses, eight of them based on Ca or Ga, its sign was right, and its root-mean-square error was 4 µV/K, against 6 for guessing zero. It didn't follow their changes with composition.", "at_300_k_microvolt_per_k": 3.8, "its_standard_error_over_the_cells": 1.0, "at_other_broadenings_microvolt_per_k": {"0.05 eV": 5.2, "0.2 eV": 2.7}}, "density_of_states": {"method": "Our sums over the same levels, in r²SCAN without spin, by our plane-wave PAW DFT code, each broadened by exp(−x²/s²) with s = 0.15 eV, and counting both spins.", "known_error": "It wasn't checked against measurements. A measured Sommerfeld coefficient is larger than the bare one, by the electrons' coupling to vibrations and spins.", "at_the_fermi_level_per_ev_and_atom": 0.8, "bare_sommerfeld_coefficient_mj_per_k2_and_mole_of_atoms": 1.9, "by_depth_below_the_fermi_level_per_ev_and_atom": {"0.5 eV": 0.83, "1 eV": 0.95, "1.5 eV": 1.75, "2 eV": 2.12, "2.5 eV": 2.21, "3 eV": 2.12, "3.5 eV": 1.49, "4 eV": 1.09, "4.5 eV": 0.53, "5 eV": 0.29, "5.5 eV": 0.24, "6 eV": 0.14, "6.5 eV": 0.12, "7 eV": 0.11, "7.5 eV": 0.07, "8 eV": 0.06}}, "thermodynamics": {"method": "Our harmonic sums over the modes of cells 1 and 2, in r²SCAN without spin, by our plane-wave PAW DFT code, at constant volume and with no part for electrons or spins.", "known_error": "They weren't checked against measurements. They leave out anharmonicity, expansion, the glass transition and the configurational entropy.", "heat_capacity_j_per_g_k": {"100 K": 0.198, "150 K": 0.252, "200 K": 0.277, "250 K": 0.29, "300 K": 0.298, "400 K": 0.306, "500 K": 0.31, "600 K": 0.312}, "vibrational_entropy_at_300_k_j_per_k_and_mole_of_atoms": 33.8, "zero_point_energy_mev_per_atom": 31.3}, "run_times": ["r²SCAN ground state and Kubo–Greenwood sums in our DFT code, 6 runs (100 atoms): 381 to 470 s each on 16 vCPUs (AMD EPYC).", "r²SCAN relaxation, perturbation theory and Allen–Feldman sums in our DFT code, 2 runs (100 atoms): 992 to 1,003 s each on 16 vCPUs (AMD EPYC)."]}